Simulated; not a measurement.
{"formula": "La3AgSnS7", "space_group": "P6_3", "property": "band gap under pressure", "method": {"name": "r²SCAN, from cells of slightly less and more volume with the shape and atoms relaxed, at 0 K", "program": "dft", "known_error": "In our tests of r²SCAN on nine mostly stiff crystals without moments, the gap's dE/d ln V was on average 1.0 eV from the measured one and its dE/dP 7 meV per GPa, though a soft crystal's error per GPa can be many times that."}, "notes": ["The slopes leave out spin–orbit coupling, which can change them.", "The remaining notes are on the crystal's structure and ground state.", "r²SCAN puts Cu's and Ag's filled d levels too high, so such a compound's gap is typically 0.6 to 1.1 eV too narrow, and can close."], "caution": "Some of these results are doubtful; see the notes after them.", "values": {"gap_slope_with_pressure_meV_per_GPa": -0.5, "gap_slope_with_log_volume_eV": 0.03, "least_direct_gap_slope_with_log_volume_eV": 0.07, "hydrostatic_bulk_modulus_GPa": 60.6}, "structure": {"cell": {"a": 10.486, "c": 6.049}, "sites": [["Ag", "2a", 0, 0, 0], ["La", "6c", 0.1311, 0.359, 0.0654], ["Sn", "2b", "1/3", "2/3", 0.6435], ["S", "2b", "1/3", "2/3", 0.2541], ["S", "6c", 0.0953, 0.5788, 0.8108], ["S", "6c", 0.1003, 0.2664, 0.5392]], "relaxed_in": "r²SCAN", "starting_structure": "a calculated one from the Materials Project"}, "ground_state": {"method": "r²SCAN", "program": "dft", "energy_above_hull_meV_per_atom": 0, "band_gap_eV": 2.4, "band_gap_with_spin_orbit_eV": 2.38, "magnetic_order": "none"}, "notes_on_the_results": {"notes": ["With 2% less and more volume (steps of 0.02 in ln V), and the shape and atoms relaxed, the pressure changes by +1.27 and −1.15 GPa, which is a bulk modulus of 60.6 GPa. Each 1% of volume changes a by 0.31% and c by 0.38%.", "The r²SCAN gap changes by 0 meV when squeezed and by +2 meV when stretched, so dE/d ln V is 0.03 eV and dE/dP is −0.5 meV per GPa. The two sides differ, so that slope is rough.", "The least direct gap changes by −1 meV when squeezed and by +2 meV when stretched, so its dE/d ln V is 0.07 eV and its dE/dP is −1.2 meV per GPa.", "A slope of under 1 eV in the volume is within the method's error, so even its sign is unsure."]}, "run_times": {"this_property": ["r²SCAN relaxation in a fixed cell, 7 runs (24 atoms, 96 k-points): from 20 s (1 step) to 85 s (5 steps) on 16 vCPUs, summing to 4.7 min.", "r²SCAN single point with band energies, 3 runs (24 atoms, 36 k-points, bands at 35 k-points): 23 to 29 s each on 16 vCPUs (AMD EPYC), summing to 78 s.", "Together these used 95 vCPU-minutes."]}}